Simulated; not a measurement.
{"property": "XPS core-level shifts at a defect", "host": "monoclinic ZrO₂", "formula": "ZrO2", "space_group": "P2_1/c", "defect": "Sc on a site of Zr next to an interstitial H", "symbol": "Sc_Zr–H_i(0)", "charge": 0, "series": ["Core-level shifts of Sc in monoclinic ZrO₂", "Core-level shifts of the host's atoms around a guest on a site of Zr next to an interstitial H in monoclinic ZrO₂"], "method": "Every value is calculated by DFT, and not measured, in the plane-wave PAW program VASP 6.6.1. The cell has 144 sites, on a lattice from r²SCAN in our DFT code, with one mean-value k-point, a cutoff of 410 eV and the PAW files H, O, Sc_sv and Zr_sv. The start is the lowest state of this charge in an earlier search of many sites, shapes and spins, in r²SCAN and HSE06. Its relaxation is in the meta-GGA r²SCAN, as a closed shell. That state's bonds, charges and core levels are used to choose at most three atoms, within 5.5 Å of the defect. On that structure, r²SCAN, the screened hybrid HSE06 and the GGA PBEsol give each one's binding energy as the difference of two total energies (ΔSCF), without and with a whole core hole. Its electron leaves the cell, the valence electrons relax, and the atoms and the other core electrons are held. The hole has no spin, and there is no spin–orbit coupling. Such an energy holds a constant of the PAW file, so only its shift is given, from a reference in the same supercell. Our own code aligns each cell with the perfect one by its far atoms' core levels, and takes out the potential of a charged defect's images, as Kumagai and Oba's point charges (Phys. Rev. B 89, 195205) in the crystal's calculated static permittivity. Bader charges are from critic2, with the smooth valence density summed in the whole density's basins, so they can differ from all-electron ones. The warm-ups start from neutral atoms' density, which in a charged cell draws a harmless warning from VASP's mixer (BRMIX).", "definitions": "A positive shift is to a higher binding energy. It's that between two peaks of one sample, with one Fermi level, in the limit of few defects. A defect that moves the Fermi level also moves all the peaks together, which isn't counted. A charged defect's own potential is counted, with no screening by free carriers or by a nearby defect of the other sign. The initial-state part is from the Kohn–Sham core level in the ground state, and the screening part is the rest, which is negative where the electrons screen the hole better than at the reference. The final state is the one that an SCF with a closed shell reached, and there are no satellites, widths or intensities. Few atoms lie beside a dilute defect, so a shift doesn't show that its peak could be seen. A small v is a vacancy.", "lab_check": "This method missed its lab check, whose mark was a mean miss of 25%. On 36 shifts of a host's atom with one or two known bonds changed, r²SCAN's mean miss was 0.63 eV, or 56% of the measured shifts' mean size (59% in HSE06 and 52% in PBEsol). Of the 34 that were measured at 0.3 eV or more, it gave 33 the right sign and 1 almost no shift, but it gave the smaller shift of Si–H in silicon the wrong sign. All are lines of O, C, Si, Ge or As, so no metal's line was checked, and none was measured at a lone defect in a bulk crystal. They are of the same bond at a surface, at an interface or in a film, where its strain, screening and charge differ. Our shift was too large in 13 of the 14 where our defect was charged (mostly O–H), and too small in 15 of the 22 where it was neutral. On 6 shifts between two forms of a guest, mostly in heavily doped or implanted samples, r²SCAN's mean miss was 2.55 eV (89%), with every sign right. Most of that miss is from two shifts in SiO₂ between forms of opposite charge, which it made about 2.5 times too large.", "known_error": "In our tests in r²SCAN, a cell about twice as large moved 35 shifts at 16 charged defects by a mean 0.02 eV (1.5% of their mean size) and at most 0.08, and 12 shifts at 6 neutral ones by a mean 0.04 eV (6%) and at most 0.15, at a deep defect in silicon. A cutoff of 600 eV with harder PAW files for the light elements moved 20 shifts by a mean 0.01 eV (0.7%). Like atoms' core levels in the perfect cells differ by up to 0.04 eV, and mostly by under 0.01, so a shift of under 0.1 eV means little. Searching 61 defects again, with three times the random moves, found a lower state at 7 of their 183 stable charges (4%).", "notes": ["H has no core level."], "lines": [{"line": "Sc 2p", "atom": "Sc1", "which": "the defect's own Sc", "neighbours_in_r²SCAN": "7 O at 2.10 to 2.21 Å and 1 H at 2.24 Å", "Bader_charge_in_r²SCAN_e": 2.1, "against": "the line of Sc_Zr(-1) in the same crystal", "shift_eV": {"r²SCAN": 0.27, "HSE06": 0.29, "PBEsol": 0.26}, "agreement_between_methods": "The three methods agree on the sign. They span 0.03 eV, or 11% of their mean size.", "parts_in_r²SCAN_eV": {"initial_state": 0.29, "screening": -0.02}, "alignment_and_images_included_in_r²SCAN_eV": 0.17, "reference_sites_in_r²SCAN": [{"neighbours": "7 O at 2.07 to 2.33 Å", "Bader_charge_e": 2.11}]}, {"line": "O 1s", "atom": "O3", "which": "an O that is bonded to H, and is on or near a site of its own, 1.0 Å from the nearest part of the defect", "neighbours_in_r²SCAN": "1 H at 0.99 Å, 1 Sc at 2.19 Å, 2 Zr at 2.19 to 2.27 Å and 1 O at 2.60 Å", "Bader_charge_in_r²SCAN_e": -1.36, "against": "the line of O on the same kind of site in the perfect crystal", "shift_eV": {"r²SCAN": 1.87, "HSE06": 1.91, "PBEsol": 1.7}, "shift_from_the_mean_line_of_all_its_sites_eV": {"r²SCAN": 1.64, "HSE06": 1.66, "PBEsol": 1.48}, "agreement_between_methods": "The three methods agree on the sign. They span 0.21 eV, or 11% of their mean size.", "parts_in_r²SCAN_eV": {"initial_state": 1.12, "screening": 0.75}, "alignment_and_images_included_in_r²SCAN_eV": -0.06, "reference_sites_in_r²SCAN": [{"share": 0.5, "neighbours": "4 Zr at 2.15 to 2.27 Å", "Bader_charge_e": -1.36, "shift_from_the_mean_eV": 0.22}, {"is_this_atom's": true, "share": 0.5, "neighbours": "3 Zr at 2.05 to 2.16 Å", "Bader_charge_e": -1.3, "shift_from_the_mean_eV": -0.22}]}, {"line": "O 1s", "atom": "O6", "which": "of the O at and around the defect, the one with the largest negative initial-state shift, which is on or near a site of its own, 2.2 Å from the nearest part of the defect", "neighbours_in_r²SCAN": "3 Zr at 2.15 to 2.24 Å and 1 Sc at 2.16 Å", "Bader_charge_in_r²SCAN_e": -1.35, "against": "the line of O on the same kind of site in the perfect crystal", "shift_eV": {"r²SCAN": -0.22, "HSE06": -0.23, "PBEsol": -0.21}, "shift_from_the_mean_line_of_all_its_sites_eV": {"r²SCAN": 0.01, "HSE06": 0.02, "PBEsol": 0.01}, "agreement_between_methods": "The three methods agree on the sign. They span 0.02 eV, or 9% of their mean size.", "parts_in_r²SCAN_eV": {"initial_state": -0.21, "screening": -0.01}, "alignment_and_images_included_in_r²SCAN_eV": -0.06, "reference_sites_in_r²SCAN": [{"is_this_atom's": true, "share": 0.5, "neighbours": "4 Zr at 2.15 to 2.27 Å", "Bader_charge_e": -1.36, "shift_from_the_mean_eV": 0.22}, {"share": 0.5, "neighbours": "3 Zr at 2.05 to 2.16 Å", "Bader_charge_e": -1.3, "shift_from_the_mean_eV": -0.22}]}], "structure_in_r²SCAN": {"shape": "One Sc lies on a 7-fold site of Zr, with 7 O at 2.10 to 2.21 Å and 1 H at 2.24 Å. One H lies between the sites, with 1 O at 0.99 Å. Those two atoms are 2.24 Å apart.", "largest_force_eV_per_Å": 0.02, "triplet_above_the_closed_shell_at_this_structure_and_k_point_eV": 4.25, "nearest_and_most_shifted_atoms": {"columns": "atom, x, y and z (Å from the defect's middle), Bader charge (e), and initial-state shift (eV; O 1s, Sc 2p and Zr 3d) from its own site in the perfect crystal, or for one of the defect's own atoms from its reference", "rows": ["Sc1 -1.101 0.075 0.199 +2.10 +0.29", "H2 1.101 -0.075 -0.198 +0.65 –", "O3 0.866 -0.887 0.310 -1.36 +1.12", "O4 0.288 1.494 -0.562 -1.32 -0.16", "O5 -2.574 1.200 1.196 -1.35 -0.16", "O6 -1.622 -1.437 -1.252 -1.35 -0.21", "O7 -0.191 0.705 2.091 -1.30 -0.17", "O8 -2.045 -1.518 1.393 -1.35 -0.09", "O9 -2.117 1.124 -1.462 -1.35 -0.14", "O10 2.637 1.164 1.156 -1.36 +0.05", "O11 3.068 1.079 -1.475 -1.36 +0.02", "Zr12 1.539 -0.342 2.413 +2.65 +0.07", "O13 1.249 -1.921 -2.180 -1.30 +0.00", "Zr14 2.038 -2.636 -0.285 +2.67 +0.20", "Zr15 1.957 2.664 -0.255 +2.65 -0.05", "O16 3.073 -1.531 1.376 -1.36 +0.04", "O17 3.069 -4.124 -1.470 -1.35 +0.16"]}, "references": {"Sc_Zr(-1)": "One Sc lies on a 7-fold site of Zr, with 7 O at 2.07 to 2.33 Å."}, "primitive_cell_Å": ["5.1534 0.0000 -0.0098", "0.0000 5.2249 0.0000", "-0.8617 0.0000 5.2606"], "supercell_matrix": [[-1, -2, -1], [1, -2, 1], [-2, 1, 1]], "nearest_image_Å": 12.5}, "run_times": ["r²SCAN relaxation in VASP, with core levels and a triplet's single point, 2 runs (144 to 145 atoms): 731 to 1,198 s each on 16 vCPUs (AMD EPYC, Intel Xeon).", "r²SCAN relaxation of the perfect cell in VASP, with core levels and Bader charges (144 atoms): 405 s on 16 vCPUs (AMD EPYC).", "r²SCAN single point in VASP, and its Bader charges in critic2, 3 runs (144 to 145 atoms): 242 to 312 s each on 16 vCPUs (AMD EPYC, Intel Xeon).", "r²SCAN single points without a core hole and with each, in VASP, from a semilocal warm-up, 3 runs (144 to 145 atoms): 495 to 2,280 s each on 16 vCPUs (AMD EPYC).", "HSE06 single point without a core hole, in VASP, from a semilocal warm-up, 3 runs (144 to 145 atoms): 1,114 to 1,444 s each on 16 vCPUs (AMD EPYC, Intel Xeon).", "HSE06 single point with a core hole, in VASP, from a semilocal warm-up, 6 runs (144 to 145 atoms): 765 to 1,271 s each on 16 vCPUs (AMD EPYC, Intel Xeon).", "PBEsol single points without a core hole and with each, in VASP, from a semilocal warm-up, 3 runs (144 to 145 atoms): 523 to 1,094 s each on 16 vCPUs (AMD EPYC).", "PBEsol single point without a core hole, in VASP, from a semilocal warm-up (144 atoms): 140 s on 16 vCPUs (AMD EPYC)."]}